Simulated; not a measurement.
{"series": "Wet etching by HF, with 3 further water molecules: Ge–SiH₃, with OH or SiH₃ on the centre", "what_changes": "the number of SiH₃ groups on the centre", "about": "These values are gathered from the members' own records, and the series may have further members that aren't given here. A pair of members is compared in the methods that have both. The methods disagree on it if two put it in opposite orders, each by more than any stated margin, and it's otherwise too close to tell if one is within that margin. Signs are counted likewise. A percentage is null where the mean size is within the margin. Agreement between methods doesn't show that they're right.", "quantities": [{"quantity": "the free-energy barrier at 25 °C, in kJ/mol, as the largest rise from the separate reactants, their complex or an intermediate", "methods_and_checks": ["Each cluster is a free molecule, whose name gives the bond that breaks after a dash, or as atoms 1 and 2 of its SMILES, and one step's rate isn't a film's etch rate. The functionals' values are def2-TZVPD single points by PySCF 2.15.1, in SMD water unless another continuum is named, on B3LYP-D4's structures, which a learned potential proposed, and with B3LYP-D4's vibrations. Any CCSD(T) is Psi4 1.11's DLPNO, with MP2's correction to the basis limit and ωB97M-V's solvation. The separate reactants are the cluster alone, and the etchant with its waters, each at 1 mol/L but for water, which is pure. Every method's barrier is along the path whose top is the lowest found by ωB97M-V, though it may start from a minimum beside that path, and every method's highest free energy is on that same path, which needn't be the lowest by the other methods. These calculations missed their check against measurements. ωB97M-V's barriers are 13 kJ/mol (17%) off on average for molecules in water, and order 49 of 53 clearly different pairs rightly, but its differences are about as far off as the measured ones are large. Against films' etch rates it's 27 kJ/mol (30%) off for Si, Ge and their compounds, and 44 (54%) too low for metals' oxides. It orders only 24 of 35 clear pairs of films rightly, and wrongly makes nitride faster than silica in dilute HF, and Ge slower than Si in H₂O₂."], "members": [{"member": "Ge(OH)₃–SiH₃", "note": "Associative.", "ωB97M-V": 170.5, "PBE0-D3(BJ)": 163.5, "r²SCAN-D4": 158.6, "LC-ωPBE-D3(BJ)": 182.0, "ωB97M-V in C-PCM": 183.4}, {"member": "Ge(SiH₃)(OH)₂–SiH₃", "note": "Associative.", "ωB97M-V": 148.5, "PBE0-D3(BJ)": 145.5, "r²SCAN-D4": 142.8, "LC-ωPBE-D3(BJ)": 162.8, "CCSD(T)": 163.9, "ωB97M-V in C-PCM": 153.8}, {"member": "Ge(SiH₃)₂(OH)–SiH₃", "note": "Direct.", "ωB97M-V": 157.8, "PBE0-D3(BJ)": 156.0, "r²SCAN-D4": 150.0, "LC-ωPBE-D3(BJ)": 169.2, "ωB97M-V in C-PCM": 166.7}, {"member": "Ge(SiH₃)₃–SiH₃", "note": "Direct.", "ωB97M-V": 202.8, "PBE0-D3(BJ)": 202.5, "r²SCAN-D4": 198.5, "LC-ωPBE-D3(BJ)": 213.2, "ωB97M-V in C-PCM": 216.8}], "agreement": {"margin": 4.0, "all methods": {"on_each_member's_sign": {"agree": 4, "disagree": 0}, "on_each_pair's_order": {"agree": 6, "disagree": 0}}, "PBE0-D3(BJ) against ωB97M-V": {"on_each_member's_sign": {"agree": 4, "disagree": 0}, "on_each_pair's_order": {"agree": 6, "disagree": 0}, "mean_difference": -3.03, "mean_absolute_difference_as_percent_of_the_mean_size": 1.8, "mean_absolute_difference_in_changes_between_members_as_percent_of_their_mean_size": 12.1}, "r²SCAN-D4 against ωB97M-V": {"on_each_member's_sign": {"agree": 4, "disagree": 0}, "on_each_pair's_order": {"agree": 6, "disagree": 0}, "mean_difference": -7.43, "mean_absolute_difference_as_percent_of_the_mean_size": 4.4, "mean_absolute_difference_in_changes_between_members_as_percent_of_their_mean_size": 14.2}, "LC-ωPBE-D3(BJ) against ωB97M-V": {"on_each_member's_sign": {"agree": 4, "disagree": 0}, "on_each_pair's_order": {"agree": 6, "disagree": 0}, "mean_difference": 11.9, "mean_absolute_difference_as_percent_of_the_mean_size": 7.0, "mean_absolute_difference_in_changes_between_members_as_percent_of_their_mean_size": 6.7}, "ωB97M-V in C-PCM against ωB97M-V": {"on_each_member's_sign": {"agree": 4, "disagree": 0}, "on_each_pair's_order": {"agree": 6, "disagree": 0}, "mean_difference": 10.3, "mean_absolute_difference_as_percent_of_the_mean_size": 6.0, "mean_absolute_difference_in_changes_between_members_as_percent_of_their_mean_size": 17.1}}}, {"quantity": "the path's highest free energy above the separate reactants at 25 °C, in kJ/mol", "methods_and_checks": ["Each cluster is a free molecule, whose name gives the bond that breaks after a dash, or as atoms 1 and 2 of its SMILES, and one step's rate isn't a film's etch rate. The functionals' values are def2-TZVPD single points by PySCF 2.15.1, in SMD water unless another continuum is named, on B3LYP-D4's structures, which a learned potential proposed, and with B3LYP-D4's vibrations. Any CCSD(T) is Psi4 1.11's DLPNO, with MP2's correction to the basis limit and ωB97M-V's solvation. The separate reactants are the cluster alone, and the etchant with its waters, each at 1 mol/L but for water, which is pure. Every method's barrier is along the path whose top is the lowest found by ωB97M-V, though it may start from a minimum beside that path, and every method's highest free energy is on that same path, which needn't be the lowest by the other methods. These calculations missed their check against measurements. ωB97M-V's barriers are 13 kJ/mol (17%) off on average for molecules in water, and order 49 of 53 clearly different pairs rightly, but its differences are about as far off as the measured ones are large. Against films' etch rates it's 27 kJ/mol (30%) off for Si, Ge and their compounds, and 44 (54%) too low for metals' oxides. It orders only 24 of 35 clear pairs of films rightly, and wrongly makes nitride faster than silica in dilute HF, and Ge slower than Si in H₂O₂."], "members": [{"member": "Ge(OH)₃–SiH₃", "ωB97M-V": 170.5, "PBE0-D3(BJ)": 163.5, "r²SCAN-D4": 158.6, "LC-ωPBE-D3(BJ)": 182.0, "ωB97M-V in C-PCM": 183.4}, {"member": "Ge(SiH₃)(OH)₂–SiH₃", "ωB97M-V": 148.5, "PBE0-D3(BJ)": 145.5, "r²SCAN-D4": 142.8, "LC-ωPBE-D3(BJ)": 162.8, "CCSD(T)": 163.9, "ωB97M-V in C-PCM": 153.8}, {"member": "Ge(SiH₃)₂(OH)–SiH₃", "ωB97M-V": 157.8, "PBE0-D3(BJ)": 156.0, "r²SCAN-D4": 150.0, "LC-ωPBE-D3(BJ)": 169.2, "ωB97M-V in C-PCM": 166.7}, {"member": "Ge(SiH₃)₃–SiH₃", "ωB97M-V": 202.8, "PBE0-D3(BJ)": 202.5, "r²SCAN-D4": 198.5, "LC-ωPBE-D3(BJ)": 213.2, "ωB97M-V in C-PCM": 216.8}], "agreement": {"margin": 4.0, "all methods": {"on_each_member's_sign": {"agree": 4, "disagree": 0}, "on_each_pair's_order": {"agree": 6, "disagree": 0}}, "PBE0-D3(BJ) against ωB97M-V": {"on_each_member's_sign": {"agree": 4, "disagree": 0}, "on_each_pair's_order": {"agree": 6, "disagree": 0}, "mean_difference": -3.03, "mean_absolute_difference_as_percent_of_the_mean_size": 1.8, "mean_absolute_difference_in_changes_between_members_as_percent_of_their_mean_size": 12.1}, "r²SCAN-D4 against ωB97M-V": {"on_each_member's_sign": {"agree": 4, "disagree": 0}, "on_each_pair's_order": {"agree": 6, "disagree": 0}, "mean_difference": -7.43, "mean_absolute_difference_as_percent_of_the_mean_size": 4.4, "mean_absolute_difference_in_changes_between_members_as_percent_of_their_mean_size": 14.2}, "LC-ωPBE-D3(BJ) against ωB97M-V": {"on_each_member's_sign": {"agree": 4, "disagree": 0}, "on_each_pair's_order": {"agree": 6, "disagree": 0}, "mean_difference": 11.9, "mean_absolute_difference_as_percent_of_the_mean_size": 7.0, "mean_absolute_difference_in_changes_between_members_as_percent_of_their_mean_size": 6.7}, "ωB97M-V in C-PCM against ωB97M-V": {"on_each_member's_sign": {"agree": 4, "disagree": 0}, "on_each_pair's_order": {"agree": 6, "disagree": 0}, "mean_difference": 10.3, "mean_absolute_difference_as_percent_of_the_mean_size": 6.0, "mean_absolute_difference_in_changes_between_members_as_percent_of_their_mean_size": 17.1}}}, {"quantity": "the free energy of the whole reaction with the neutral reagent, between separate molecules with no explicit water at 25 °C, in kJ/mol", "methods_and_checks": ["Each cluster is a free molecule, whose name gives the bond that breaks after a dash, or as atoms 1 and 2 of its SMILES, and one step's rate isn't a film's etch rate. The functionals' values are def2-TZVPD single points by PySCF 2.15.1, in SMD water unless another continuum is named, on B3LYP-D4's structures, which a learned potential proposed, and with B3LYP-D4's vibrations. Any CCSD(T) is Psi4 1.11's DLPNO, with MP2's correction to the basis limit and ωB97M-V's solvation. The separate reactants are the cluster alone, and the etchant with its waters, each at 1 mol/L but for water, which is pure.", "Against eight measured equilibria, ωB97M-V's net reactions are 28 kJ/mol (109%) too favourable for the four in which HF replaces a borate's OH, and 6 (47%) off on average for the rest.", "Against the NBS tables (Wagman et al., J. Phys. Chem. Ref. Data 11, Suppl. 2, 1982), ωB97M-V in SMD hydrates a lone HF 14 kJ/mol (43%) too weakly, and a water 4 kJ/mol (16%) too strongly, which by itself makes the side with HF too high."], "members": [{"member": "Ge(OH)₃–SiH₃", "ωB97M-V": -53.8, "PBE0-D3(BJ)": -39.1, "r²SCAN-D4": -53.0, "LC-ωPBE-D3(BJ)": -48.1, "CCSD(T)": -46.5, "ωB97M-V in C-PCM": -54.9}, {"member": "Ge(SiH₃)(OH)₂–SiH₃", "ωB97M-V": -73.9, "PBE0-D3(BJ)": -56.6, "r²SCAN-D4": -72.8, "LC-ωPBE-D3(BJ)": -64.5, "CCSD(T)": -65.0, "ωB97M-V in C-PCM": -73.4}, {"member": "Ge(SiH₃)₂(OH)–SiH₃", "ωB97M-V": -57.8, "PBE0-D3(BJ)": -38.2, "r²SCAN-D4": -54.2, "LC-ωPBE-D3(BJ)": -46.3, "CCSD(T)": -46.0, "ωB97M-V in C-PCM": -57.6}, {"member": "Ge(SiH₃)₃–SiH₃", "ωB97M-V": -15.7, "PBE0-D3(BJ)": 3.3, "r²SCAN-D4": -11.9, "LC-ωPBE-D3(BJ)": -2.5, "CCSD(T)": -1.6, "ωB97M-V in C-PCM": -15.0}], "agreement": {"margin": 4.0, "all methods": {"on_each_member's_sign": {"agree": 3, "disagree": 0, "too_close_to_tell": 1}, "on_each_pair's_order": {"agree": 5, "disagree": 0, "too_close_to_tell": 1}}, "PBE0-D3(BJ) against ωB97M-V": {"on_each_member's_sign": {"agree": 3, "disagree": 0, "too_close_to_tell": 1}, "on_each_pair's_order": {"agree": 5, "disagree": 0, "too_close_to_tell": 1}, "mean_difference": 17.6, "mean_absolute_difference_as_percent_of_the_mean_size": 35.1, "mean_absolute_difference_in_changes_between_members_as_percent_of_their_mean_size": 9.2}, "r²SCAN-D4 against ωB97M-V": {"on_each_member's_sign": {"agree": 4, "disagree": 0}, "on_each_pair's_order": {"agree": 5, "disagree": 0, "too_close_to_tell": 1}, "mean_difference": 2.32, "mean_absolute_difference_as_percent_of_the_mean_size": 4.6, "mean_absolute_difference_in_changes_between_members_as_percent_of_their_mean_size": 6.4}, "LC-ωPBE-D3(BJ) against ωB97M-V": {"on_each_member's_sign": {"agree": 3, "disagree": 0, "too_close_to_tell": 1}, "on_each_pair's_order": {"agree": 5, "disagree": 0, "too_close_to_tell": 1}, "mean_difference": 9.95, "mean_absolute_difference_as_percent_of_the_mean_size": 19.8, "mean_absolute_difference_in_changes_between_members_as_percent_of_their_mean_size": 13.8}, "CCSD(T) against ωB97M-V": {"on_each_member's_sign": {"agree": 3, "disagree": 0, "too_close_to_tell": 1}, "on_each_pair's_order": {"agree": 5, "disagree": 0, "too_close_to_tell": 1}, "mean_difference": 10.5, "mean_absolute_difference_as_percent_of_the_mean_size": 20.9, "mean_absolute_difference_in_changes_between_members_as_percent_of_their_mean_size": 13.0}, "ωB97M-V in C-PCM against ωB97M-V": {"on_each_member's_sign": {"agree": 4, "disagree": 0}, "on_each_pair's_order": {"agree": 5, "disagree": 0, "too_close_to_tell": 1}, "mean_difference": 0.075, "mean_absolute_difference_as_percent_of_the_mean_size": 1.2, "mean_absolute_difference_in_changes_between_members_as_percent_of_their_mean_size": 3.2}}}]}